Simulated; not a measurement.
{"material": "amorphous SiO₂/largely crystalline HfO₂ with an oxide layer of 75% Ba and 25% Pb", "family": "dipole layers between amorphous silica and largely crystalline hafnia", "design": {"dopant": "Pb", "codopant": "Ba", "share": 75}, "added_cations_1e14_per_cm2": {"Ba": 5.44, "Pb": 1.81}, "method": "Learned potentials made this structure. NEP89 quenched the two films, and PET-MAD relaxed them, and then, with every mass set to 25 u, melted the middle of the stack at 5000 K, held it at 3200 K for 4.5 ps, cooled it to 1400 K in 9 ps and then to 100 K, and relaxed it. r²SCAN in our DFT code at 500 eV (PAW, Γ point, dipole correction) then relaxed it for up to 12 steps, towards 0.12 eV/Å. Atoms tagged 0 stayed where the potentials put them, and those tagged 2 moved as one body. The undoped stacks' and crystalline oxides' values were calculated beforehand in our DFT code, with the same PAW files. A threshold shift is the vacuum step of a blank, which is the same stack with a layer of HfO₂, less this stack's.", "check_against_measurements": {"summary": "This method missed its check against measured shifts twice. At first, against the stack with no layer, only three of La, Al, Y, Mg and Sc had the right sign, where four were asked. The blank was brought in after that, and Ti, Ta, Sr and three lanthanides were tried, the last with Y standing in for them in the melt. Differences between layers were then 0.32 V off (root mean square), where 0.25 was allowed and predicting no change gives 0.44. Against the blank, ten of the 11 shifts were too negative, and two of the three measured as positive weren't reproduced. The most negative shift was about twice the largest reported for it, and for the four new elements with negative measured shifts, differences were no better than predicting none. So the check supports a large change's direction, and not its size. Most measured doses are unknown, and two values are inferred from abstracts. The other elements, and the gap, thickness and energy, are unchecked.", "properties": {"threshold shift": {"bar": "missed, with differences between layers 0.32 V off, where 0.25 was allowed and predicting no change gives 0.44, and two of three measured positive shifts not reproduced", "least_change_taken_as_resolved": "0.75 V"}}}, "limits": "There is no silicon channel, gate metal or fixed charge, and the layer was put at the interface by hand. The potentials have no explicit long-range electrostatics. PET-MAD's energies favour large dipoles more than r²SCAN's do, so it probably exaggerates differences between layers. The slab's free faces can set its gap. The melt's height is fixed by an assumed volume for each oxide, which the added thickness mostly repeats.", "zero_of_the_shifts": "The blank only adds HfO₂ to HfO₂, which should shift nothing, yet its vacuum step lies 0.26 ± 0.05 V from that of the stack with no layer, for an unknown cause. So the zero of these shifts is unsure by about that much, and those from the blank were mostly more negative than the measured ones.", "cells": 128, "threshold_shift_V": {"mean": -1.368, "standard_error": 0.085}, "added_thickness_angstrom": {"mean": 3.132, "standard_error": 0.028}, "slab_gap_r2SCAN_plus_HSE06_opening_eV": {"mean": 4.213, "standard_error": 0.085}, "energy_per_cation_from_crystalline_oxide_eV": {"mean": -1.175, "standard_error": 0.032}, "single_cells_shifts_V": [-1.56, -1.36, -1.78, -1.79, -1.98, -0.72, -2.2, -0.26, -1.18, -1.72, -2.08, 0.36, -1.85, -4.04, -0.85, -0.69, -2.42, -1.72, 0.13, -1.12, -1.84, -1.85, -2.02, -0.58, -1.69, -1.25, -1.28, -1.31, -1.92, -1.86, -1.74, -1.92, -2.23, -1.37, -1.08, -0.3, -1.71, -0.82, -2.26, -1.42, -1.07, -0.83, -2.55, -1.93, -1.8, 0.03, -1.56, -1.65, 0.35, -0.18, -3.64, -1.77, -1.18, 0.01, -0.09, -2.36, -2.18, -0.57, -1.05, -2.1, -1.55, -1.76, -1.03, -1.51, -1.83, -0.86, 0.31, -2.34, 0.56, -0.4, -1.76, 2.23, -1.37, -0.64, -0.33, -1.21, -2.27, -1.65, -2.0, -0.6, -1.7, -0.74, -0.74, -1.9, -1.8, -2.88, -2.1, -0.02, -1.98, -2.31, -1.19, -2.2, -0.02, -2.61, -1.49, -1.85, -1.89, -0.7, -0.7, -2.78, -2.73, -4.82, -2.13, -1.35, 0.07, -0.81, -0.65, -0.0, -0.88, -0.26, -1.26, -2.39, -1.77, -0.51, -0.61, -0.75, -0.84, -1.33, -3.49, -2.05, -1.76, -1.1, -0.29, -1.48, -1.49, -1.81, -0.98, -0.68], "report": "Means over 128 cells, each ± its standard error. Learned potentials melted, quenched and relaxed them, and r²SCAN relaxed their middles further.\nThreshold shift from the blank: −1.37 ± 0.08 V. Single cells scatter by 0.96 V, with quartiles of −1.90, −1.48 and −0.73 V.\nThat is a dipole of −0.50 ± 0.03 D for each added cation, counted positive where the hafnia's side is positive.\nFrom the stack with no layer, the shift would be −1.10 ± 0.08 V. The check against measurements didn't settle which zero is better.\nFormal ionic charges on the same atoms, with no electronic screening, would give −2.78 ± 0.41 V from the blank.\nIn 4 of the cells, HSE06 at fixed atoms moves the shift by −0.07 ± 0.02 V. That isn't included.\nNo measured shift was compared for Ba.\nNo measured shift was compared for Pb.\nBa: effective coordination number 5.4, with Ba–O bonds of 2.69 Å. Of its oxygens, 52% also bind Si and 54% Hf. Its depths have a standard deviation of 2.4 Å.\nPb: effective coordination number 3.4, with Pb–O bonds of 2.33 Å. Of its oxygens, 46% also bind Si and 57% Hf. Its depths have a standard deviation of 2.3 Å.\nAgainst the stack with no layer, Si–O–Si bridges change by −0.8 ± 0.2 a cell, and oxygens on just one Si by +1.8 ± 0.3. Against the blank, whose HfO₂ itself opens about two bridges, they change by +1.2 ± 0.2 and −2.3 ± 0.3.\nThickness added to the stack with no layer: +3.13 ± 0.03 Å. The melt was held 3.13 Å taller, by an assumed 43.2 Å³ for each added cation with its oxygen, so this thickness mostly repeats an input.\nGap of the whole slab: 4.21 ± 0.09 eV, against 5.09 in the blank. It is r²SCAN's mean of 3.45 eV, plus the 0.76 eV that HSE06 adds in 4 of the cells.\nIn r²SCAN the highest filled state lies 88% on O, 6% on Pb, with 23% in the two unmelted outer layers. In r²SCAN the lowest empty state lies 50% on O, 21% on Pb, 11% on Hf, 10% on Si, 8% on Ba, with 32% in the two unmelted outer layers. A state's shares are as our DFT code divides it among the atoms, and another division would give other shares.\nEnergy to take in a cation from BaO (space group 225, relaxed in r²SCAN in VASP) and PbO (space group 129, relaxed in r²SCAN in VASP): −1.18 ± 0.03 eV. It includes what the fast quench leaves in the glass.\nr²SCAN's root mean square force on the melted atoms was 0.30 eV/Å before it relaxed them. The largest force left in a cell has a median of 0.11 eV/Å, and is at most 3.46.", "run_times": ["melt and quench of 2 cells with the learned potential PET-MAD, 64 runs (160 atoms): 2,989 to 5,808 s each on 4 vCPUs (AMD EPYC, Intel Xeon).", "r²SCAN relaxation in our DFT code, 128 runs (160 atoms): 133 to 1,210 s each on 16 vCPUs (AMD EPYC, Intel Xeon).", "HSE06 single point in our DFT code, 4 runs (160 atoms): 426 to 1,100 s each on 16 vCPUs (AMD EPYC, Intel Xeon)."]}